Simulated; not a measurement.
{"series": "Capture at the levels of Be_Al–Be_Al in wurtzite AlN", "what_changes": "the charge", "about": "These values are gathered from the members' own records, and the series may have further members that aren't given here. A pair of members is compared in the methods that have both. The methods disagree on it if two put it in opposite orders, each by more than any stated margin, and it's otherwise too close to tell if one is within that margin. Signs are counted likewise. A percentage is null where the mean size is within the margin. Agreement between methods doesn't show that they're right.", "quantities": [{"quantity": "the level above the valence band, in eV", "methods_and_checks": ["DFT, in supercells of 120 to 224 sites, with the screened hybrid HSE06, r²SCAN with 1/ε∞ of exact exchange (DD-r²SCAN), the middle-range hybrid HISS and plain r²SCAN. Each has its own band edges and its own curves, along the line between the two charges' minima. A small v is a vacancy. HSE06's levels passed their lab check, missing 55 measured ones, mostly in Si, Ge and GaN, by 0.13 eV on average (10% of the gap), while HISS's and r²SCAN's failed it. HSE06's differences within a host missed by 0.14 eV, nearly their own mean size, its only three in oxides were about 0.4 eV too shallow, and no gate oxide or silicon nitride was checked."], "members": [{"member": "(0/-1)", "note": "0 is never the stable charge. Its own record has further notes.", "HSE06": 0.87, "DD-r²SCAN": 1.45, "HISS": 1.39, "r²SCAN": 0.38}, {"member": "(-1/-2)", "note": "Its own record has further notes.", "HSE06": 1.91, "DD-r²SCAN": 2.49, "HISS": 2.45, "r²SCAN": 1.39}], "agreement": {"margin": 0.03, "all methods": {"on_each_member's_sign": {"agree": 2, "disagree": 0}, "on_each_pair's_order": {"agree": 1, "disagree": 0}}, "DD-r²SCAN against HSE06": {"on_each_member's_sign": {"agree": 2, "disagree": 0}, "on_each_pair's_order": {"agree": 1, "disagree": 0}, "mean_difference": 0.58, "mean_absolute_difference_as_percent_of_the_mean_size": 41.7, "mean_absolute_difference_in_changes_between_members_as_percent_of_their_mean_size": 0.0}, "HISS against HSE06": {"on_each_member's_sign": {"agree": 2, "disagree": 0}, "on_each_pair's_order": {"agree": 1, "disagree": 0}, "mean_difference": 0.53, "mean_absolute_difference_as_percent_of_the_mean_size": 38.1, "mean_absolute_difference_in_changes_between_members_as_percent_of_their_mean_size": 1.9}, "r²SCAN against HSE06": {"on_each_member's_sign": {"agree": 2, "disagree": 0}, "on_each_pair's_order": {"agree": 1, "disagree": 0}, "mean_difference": -0.505, "mean_absolute_difference_as_percent_of_the_mean_size": 36.3, "mean_absolute_difference_in_changes_between_members_as_percent_of_their_mean_size": 2.9}}}, {"quantity": "the mean of the two charges' relaxation energies, in eV", "methods_and_checks": ["DFT, in supercells of 120 to 224 sites, with the screened hybrid HSE06, r²SCAN with 1/ε∞ of exact exchange (DD-r²SCAN), the middle-range hybrid HISS and plain r²SCAN. Each has its own band edges and its own curves, along the line between the two charges' minima. A small v is a vacancy. These missed their lab check: 20 in HSE06, mostly in GaN, were too large by 0.17 eV on average (53% of their mean), as an offset and not a factor, though changes within a host were good to 28%."], "members": [{"member": "(0/-1)", "note": "0 is never the stable charge. Its own record has further notes. HSE06's and r²SCAN's rest on an extended curve.", "HSE06": 0.99, "DD-r²SCAN": 1.15, "HISS": 1.3, "r²SCAN": 0.78}, {"member": "(-1/-2)", "note": "Its own record has further notes.", "HSE06": 1.28, "DD-r²SCAN": 1.42, "HISS": 1.52, "r²SCAN": 1.08}], "agreement": {"margin": 0.03, "all methods": {"on_each_member's_sign": {"agree": 2, "disagree": 0}, "on_each_pair's_order": {"agree": 1, "disagree": 0}}, "DD-r²SCAN against HSE06": {"on_each_member's_sign": {"agree": 2, "disagree": 0}, "on_each_pair's_order": {"agree": 1, "disagree": 0}, "mean_difference": 0.15, "mean_absolute_difference_as_percent_of_the_mean_size": 13.2, "mean_absolute_difference_in_changes_between_members_as_percent_of_their_mean_size": 6.9}, "HISS against HSE06": {"on_each_member's_sign": {"agree": 2, "disagree": 0}, "on_each_pair's_order": {"agree": 1, "disagree": 0}, "mean_difference": 0.275, "mean_absolute_difference_as_percent_of_the_mean_size": 24.2, "mean_absolute_difference_in_changes_between_members_as_percent_of_their_mean_size": 24.1}, "r²SCAN against HSE06": {"on_each_member's_sign": {"agree": 2, "disagree": 0}, "on_each_pair's_order": {"agree": 1, "disagree": 0}, "mean_difference": -0.205, "mean_absolute_difference_as_percent_of_the_mean_size": 18.1, "mean_absolute_difference_in_changes_between_members_as_percent_of_their_mean_size": 3.4}}}]}